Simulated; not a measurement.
{"formula": "RbScS2", "space_group": "R-3m", "property": "large polarons", "method": {"name": "r²SCAN, by Fröhlich's model and Feynman's solution of it, from the band masses, the Born charges and the vibrations at Γ", "program": "dft", "known_error": "In our tests on six simple semiconductors and halides, the electrons' coupling lay within 20% of the value that follows from measurements in five (listed by Devreese, arXiv:cond-mat/0004497) and was half of it in CuCl (whose measured phonon we took from memory), and holes, edges of d or f bands and compounds of Pb, Bi or Po weren't tested."}, "notes": ["Masses are in electron masses, at the polar phonons' energy from each band edge, and α is the Fröhlich coupling. The model leaves out short-range forces, which can trap a carrier whatever its α.", "Here k is in the reciprocal vectors of the cell that is given.", "The remaining notes are on the crystal's structure and ground state.", "The gap in r²SCAN is typically 20 to 30% too narrow, by our tests."], "values": {"electron_frohlich_coupling": 1.93, "electron_polaron_binding_meV": 79, "electron_polaron_mass_m_e": 1.1, "hole_frohlich_coupling": 1.94, "hole_polaron_binding_meV": 78, "hole_polaron_mass_m_e": 1.1, "mean_longitudinal_polar_phonon_meV": 40}, "structure": {"cell": {"a": 3.85, "c": 22.754}, "sites": [["Rb", "3a", 0, 0, 0], ["Sc", "3b", 0, 0, 0.5], ["S", "6c", 0, 0, 0.2278]], "relaxed_in": "r²SCAN", "starting_structure": "a measured one from the Crystallography Open Database"}, "ground_state": {"method": "r²SCAN", "program": "dft", "energy_above_hull_meV_per_atom": 0, "magnetic_order": "none"}, "notes_on_the_results": {"notes": ["ε∞ is 5.11 and ε₀ is 13.1, and 1/ε∞ − 1/ε₀, as a mean over directions, is 0.118. The longitudinal polar modes that screen most lie between 32 and 45 meV.", "Electrons, at the zone-boundary point k = (0, 0.5, 1): the conductivity mass is 0.69, and α uses ⟨√m⟩² = 0.78. Summed over the polar modes, α is 1.93, and with a mean phonon of 40 meV the length √(ħ/2mω) is 11.1 Å. The polaron is bound by 79.1 meV, and its mass is 1.1. With the band's anisotropy, the coupling is taken to add to the polaron's mass as α = 2.21 would in a round band. By direction and band, the masses run from about 0.41 to 2.2 or more, so one mass stands for them only roughly.", "Holes, at Γ: the conductivity mass is 0.71, and α uses ⟨√m⟩² = 0.77, over 2 bands. Summed over the polar modes, α is 1.94, and with a mean phonon of 39 meV the length √(ħ/2mω) is 11.2 Å. The polaron is bound by 78.0 meV, and its mass is 1.1. With the band's anisotropy, the coupling is taken to add to the polaron's mass as α = 2.32 would in a round band. The bands' mixing, which is left out, would make the polaron heavier. By direction and band, the masses run from about 0.25 to 3.0 or more, so one mass stands for them only roughly."]}, "run_times": {"this_property": ["r²SCAN DFPT Γ-point phonons, permittivity and Born charges with their ground state (4 atoms, 196 k-points, further k-points of its own for the field's response): 26 s on 4 vCPUs (AMD EPYC).", "r²SCAN single point with band energies, 2 runs (4 atoms, 100 k-points): 6 s (bands at 56 k-points) and 7 s (bands at 98 k-points) on 4 vCPUs (AMD EPYC).", "Together these used 2.6 vCPU-minutes."]}}